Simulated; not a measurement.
{"formula": "MgBeS2", "space_group": "I-42d", "property": "point defect", "of": {"defect": "interstitial Be"}, "method": {"name": "DD-RSH-CAM supercell at one k-point, with the atoms held where r²SCAN left them after a search in PBEsol, and corrected for its size", "program": "VASP 6.6.1, with our DFT code for the band gap and the permittivities, and pydefect 0.10.1 for the correction", "known_error": "This sort of defect wasn't checked systematically, but donors' levels deeper than 0.1 eV were 0.4 eV from measured ones on average, and anion vacancies' 0.2 eV."}, "notes": ["Charges from +2 to 0 were calculated, in a supercell of 48 atoms whose images lie 9.9 Å apart. There, at one mean-value k-point, away from Γ, VASP relaxed seven defect structures with PBEsol, and then, with r²SCAN, the best at each charge that the defect held. A relaxation stops, often at its first step in the second functional, once it is predicted to gain under 4 meV more in the first or 8 meV in the second, and that gain is counted. One that runs out of steps may have up to 50 meV left. The size correction (after Kumagai and Oba) uses a static permittivity of 7.1 to 7.4 by axis.", "VASP then ran DD-RSH-CAM on four of the defect's structures and on the perfect cell, with the atoms held. Those are the states that were stable in r²SCAN or might become so, and the hybrid hasn't tested any other charge. The valence-band top is the perfect cell's highest level, moved by r²SCAN's step from its k-point to the true top, and the gap of 5.0 eV is DD-RSH-CAM's by our DFT code. DD-RSH-CAM's share of exact exchange falls from 100% at short range to 23% at long range, which is the inverse of the crystal's electronic permittivity, and is half way between at 0.4 Å.", "Only its likeliest places were calculated, so a lower one may have been missed. Only the nearest neighbours are listed, so longer bonds may be left out.", "The remaining notes are on the crystal's structure and ground state.", "The gap in r²SCAN is typically 20 to 30% too narrow, by our tests."], "caution": "Some of these results are doubtful; see the notes after them.", "structure": {"cell": {"a": 5.361, "c": 10.105}, "sites": [["Mg", "4a", 0, 0, 0], ["Be", "4b", 0, 0, 0.5], ["S", "8d", 0.2986, 0.25, 0.125]], "relaxed_in": "r²SCAN", "starting_structure": "a calculated one from the Alexandria database"}, "values": {"host_band_gap_eV": 5.0, "stable_charges": [2, 0], "further_charges_may_be_stable": true, "transition_levels": [{"charges": "+2/0", "above_valence_band_eV": 3.81, "below_conduction_band_eV": 1.19}]}, "ground_state": {"method": "r²SCAN", "program": "our DFT code", "energy_above_hull_meV_per_atom": 63, "magnetic_order": "none"}, "notes_on_the_results": {"notes": ["As the Fermi level rises through the gap, the defect's charge goes from +2 to 0. (+2/0) lies 3.81 eV above the valence-band top and 1.19 eV below the conduction-band bottom. It takes more than one electron at once (negative U), and there the charge +1 lies 0.15 eV higher. No negative state was found to be stable in the gap.", "Counting from the valence-band top, the study from r²SCAN's energies, in HSE06's gap of 4.2 eV, has (+2/+1) at 3.06 eV; (+1/0) unsettled at 3.50 eV. That puts (+2/+1) 1.12 eV below HSE06's conduction-band bottom. That study's energy at a charge of +1 isn't plain r²SCAN's, whose self-interaction tends to spread a carrier. The trapped electron's energy is taken from its orbital, as calculated in the same structure without that carrier. Not all of that study's levels are settled.", "At a charge of +2, it has 4 S at 2.12 to 2.16 Å. At a charge of 0, it has 2 Be at 2.01 to 2.05 Å, 3 S at 2.11 to 2.16 Å and 2 Mg at 2.48 to 2.54 Å, and one Be atom has moved 0.9 Å towards it.", "With self-interaction taken out, the study in r²SCAN traps an electron 1.12 eV from the conduction-band bottom, at a charge of +1. Methods can differ by half an eV or more on such a carrier, even on one structure.", "No run was made at a negative charge, since the search stops where PBEsol shows no level of the defect's own for more electrons, so such a state isn't ruled out."]}, "run_times": {"this_property": ["Our DFT code, r²SCAN DFPT permittivity and Born charges with their ground state (8 atoms, 75 k-points, further k-points of its own for the field's response): 11 s on 4 vCPUs (AMD EPYC).", "Our DFT code, RPA@r²SCAN dielectric matrix at one q-point with its ground state (8 atoms, 4 k-points, 1,303 empty bands, 150 eV screening cutoff): 19 s on 16 vCPUs (AMD EPYC).", "Our DFT code, DD-RSH-CAM single point (8 atoms, 32 k-points): 15 s on 16 vCPUs (AMD EPYC).", "Our DFT code, r²SCAN single point (8 atoms, 75 k-points): 3 s on 4 vCPUs (Intel Xeon 6975P-C).", "Our DFT code, HSE06 single point (8 atoms, 32 k-points): 5 s on 16 vCPUs (AMD EPYC).", "Our DFT code, r²SCAN single point with band energies (8 atoms, 147 k-points, bands at 4 k-points): 3 s on 4 vCPUs (Intel Xeon 6975P-C).", "Our DFT code, r²SCAN DFPT Γ-point phonons, permittivity and Born charges with their ground state (8 atoms, 75 k-points, further k-points of its own for the field's response): 24 s on 4 vCPUs (AMD EPYC).", "pydefect, finite-size charge corrections, 16 runs: 1 to 4 s each on 4 vCPUs (AMD EPYC), summing to 37 s.", "Its runs, timed or not, include those on the perfect crystal, and the semilocal search for the defect's structures."]}}